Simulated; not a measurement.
{"formula": "ScAlN2", "space_group": "Pmc2_1", "property": "doping limits", "method": {"name": "r²SCAN supercells of the charged native defects, at one k-point, corrected for their size, and set against HSE06's band edges", "program": "VASP 6.6.1, with our DFT code for the band edges and the permittivity, and pydefect 0.10.1 for the correction", "known_error": "Where two crystals' limits differed by 0.75 eV or more, the one with the lower value had reached the higher measured carrier density in 26 of 26 p-type pairs, mostly against three oxides, and 36 of 47 n-type ones, and in wide gaps the limits can be too hopeful by 0.7 eV or more."}, "notes": ["The limits are from vacancies of Sc, Al and N; interstitial Sc, Al and N; the antisites N on Sc, N on Al, Sc on N and Al on N. Net charges are in brackets, with any spin. With its electrons paired, each is taken at its usual charges, or, if it has none, at growing charges of both signs, up to one that is too great for it, and beyond 4 only as far as its ions' full charges lead. Unpaired electrons are tried where one of those states has a level for them. A listed state needn't be the defect's stable one anywhere in the gap, and at a high charge may include carriers that the host traps beside it. The supercell has 64 atoms, and its images lie 9.9 Å apart. There, at one mean-value k-point, away from Γ, VASP relaxed 133 defect structures with PBEsol, and then, with r²SCAN, each defect's best at each charge that it held. A relaxation stops, often at its first step in the second functional, once it is predicted to gain under 4 meV more in the first or 8 meV in the second, and that gain is counted. One that runs out of steps may have up to 50 meV left. The size correction (after Kumagai and Oba) uses a static permittivity of 9.8 to 15.4 by axis.", "A limit is the Fermi level at which the first of these native defects costs nothing, and says nothing of whether a dopant dissolves or is shallow.", "The remaining notes are on the crystal's structure and ground state.", "The gap in r²SCAN is typically 20 to 30% too narrow, by our tests."], "caution": "Some of these results are doubtful; see the notes after them.", "values": {"host_band_gap_eV": 4.22, "p_type_limit_above_valence_band_eV": 0.77, "n_type_limit_below_conduction_band_eV": -0.19, "growth_for_these_limits": "the best for each doping"}, "structure": {"cell": {"a": 3.323, "b": 5.904, "c": 4.952}, "sites": [["Sc", "2a", 0, 0.1755, 0], ["Al", "2b", 0.5, 0.3403, 0.4814], ["N", "2a", 0, 0.1831, 0.5643], ["N", "2b", 0.5, 0.3594, 0.1015]], "relaxed_in": "r²SCAN", "starting_structure": "an ordered model of a disordered alloy, made by putting other elements into a structure from the Materials Project or the Crystallography Open Database and relaxing it with the learned potential PET-OMat"}, "ground_state": {"method": "r²SCAN", "program": "our DFT code", "energy_above_hull_meV_per_atom": 197, "magnetic_order": "none"}, "notes_on_the_results": {"notes": ["Aligned by the mean electrostatic potential, HSE06's valence-band top lies 0.62 eV below r²SCAN's, and its conduction-band bottom 0.20 eV above r²SCAN's, whose gap is 3.41 eV with the supercell's settings. The chemical potentials are bounded by the crystal's competing phases, calculated in our DFT code with r²SCAN at 0 K, and by N₂ at 1000 K and 1 bar, with free energies from CODATA and the NIST-JANAF tables. Any lower form of its own formula is ignored. These energies put the crystal 197 meV per atom above its competing phases of other formulas, so it is taken as level with them, which narrows the chemical potentials' range or fixes them. No growth is in equilibrium with so unstable a crystal. Its own atoms' chemical potentials are on average 0.20 eV higher than those that are used, and one element's may be many times that, which could shift a limit either way.", "p-type limit: 0.77 eV, counted from the valence-band top into the gap. With the Fermi level there, interstitial Al (3+) costs nothing. This is with chemical potentials, counted from the elements at 0 K, of −3.33 eV for Sc, −2.23 eV for Al and −1.03 eV for N, in equilibrium with N₂ gas at 1000 K and 1 bar, solid AlN from the Materials Project and solid ScN from the Materials Project.", "In that growth, with the Fermi level at the valence-band top, the formation energies, in the order in which the donors would pin it, are −2.30 eV for interstitial Al (3+), −1.37 eV for the N vacancy (3+), −0.65 eV for the N vacancy (2+, spin 1/2), −1.40 eV for Al on N (5+, spin 1/2), −0.83 eV for interstitial Sc (3+), −0.96 eV for Al on N (4+), −1.43 eV for Al on N (6+), −0.54 eV for Sc on N (5+, spin 1/2), −0.55 eV for Sc on N (6+), 0.17 eV for Sc on N (4+), 0.92 eV for Al on N (3+, spin 1/2), 0.70 eV for interstitial Al (2+, spin 1/2), 1.37 eV for interstitial N (3+), 1.11 eV for interstitial N (2+, spin 1/2), 0.68 eV for the N vacancy (+), 1.49 eV for interstitial Sc (2+, spin 1/2), 2.32 eV for Sc on N (3+, spin 1/2), 3.03 eV for N on Sc (3+, spin 1/2), 3.25 eV for N on Sc (2+), 1.64 eV for interstitial N (+, spin 1), 3.44 eV for N on Al (2+), 3.94 eV for Al on N (2+), 4.38 eV for Sc on N (2+, spin 1), 4.72 eV for N on Sc (+, spin 1/2), 4.97 eV for N on Al (+, spin 1/2), 6.78 eV for Al on N (+, spin 1/2) and 6.88 eV for Sc on N (+, spin 1/2). Where a defect costs more at a greater charge, by these energies it never takes that charge with the Fermi level in the gap. Interstitial Al (3+) has 6 N at 1.96 to 2.17 Å and 2 Al at 2.36 Å.", "n-type limit: −0.19 eV, counted from the conduction-band bottom into the gap, and so inside the band. Only with the Fermi level there would the N vacancy (2−, spin 1/2) and the Al vacancy (3−) cost nothing. In a gap this wide, the error in that edge leaves it open whether n-type doping is hindered. This is with chemical potentials, counted from the elements at 0 K, of −1.39 eV for Sc, −0.29 eV for Al and −2.97 eV for N, in equilibrium with solid AlN from the Materials Project and solid ScN from the Materials Project.", "In that growth, with the Fermi level at the conduction-band bottom, the formation energies, in the order in which the acceptors would pin it, are 0.39 eV for the N vacancy (2−, spin 1/2), 0.58 eV for the Al vacancy (3−), 0.71 eV for the N vacancy (3−), 0.77 eV for the Sc vacancy (3−), 1.09 eV for interstitial N (3−), 0.51 eV for the N vacancy (−), 4.16 eV for N on Al (4−), 4.66 eV for Al on N (4−), 2.51 eV for interstitial N (2−, spin 1/2), 3.91 eV for Al on N (3−, spin 1/2), 5.63 eV for N on Sc (4−), 2.82 eV for the Al vacancy (2−, spin 1/2), 2.93 eV for the Sc vacancy (2−, spin 1/2), 6.09 eV for Sc on N (4−), 5.09 eV for N on Al (3−, spin 1/2), 3.44 eV for Al on N (2−), 5.55 eV for Sc on N (3−, spin 1/2), 5.82 eV for N on Sc (3−, spin 1/2), 2.35 eV for interstitial N (−), 5.68 eV for Sc on N (2−), 7.15 eV for N on Sc (2−), 7.34 eV for N on Al (2−), 4.08 eV for Al on N (−, spin 1/2), 5.46 eV for Sc on N (−, spin 1/2), 8.48 eV for N on Al (−, spin 1/2) and 9.06 eV for N on Sc (−, spin 1/2). Where a defect costs more at a greater charge, by these energies it never takes that charge with the Fermi level in the gap. Around the N vacancy (2−, spin 1/2), its 2 nearest Al (at first 1.95 Å away) move by under 0.05 Å on average, and its 2 nearest Sc (at first 2.15 Å away) move about 0.1 Å inwards.", "HSE06 often falls short in a gap this wide. DD-RSH-CAM, a hybrid whose exact exchange follows the crystal's screening in r²SCAN, puts the band edges 4.7 eV apart, by our DFT code and without spin–orbit coupling. With its edges in place of HSE06's, the same defects would give a p-type limit of 1.11 eV and an n-type limit of −0.06 eV. In our tests on four oxides and nitrides, published n-type limits lay within about 0.2 eV of DD-RSH-CAM's, and three p-type ones between the two hybrids'.", "N on Sc (4+), N on Al (4+) and N on Al (3+) are left out, since each doesn't hold that charge here, and takes electrons from the valence band or from distant atoms. N on Sc (6−), N on Sc (5−), N on Al (6−) and N on Al (5−) are left out, since each doesn't hold that charge here, and gives electrons to the conduction band or to distant atoms. Whether a defect holds a charge was tested only in PBEsol or r²SCAN, so a state that is left out might be held with the Fermi level between r²SCAN's band edge and HSE06's. The n-type limit lies beyond r²SCAN's own band edge, so such a state could pin the Fermi level sooner. A hole or an electron in a wide orbital that is made of a band's own states is taken to move with that band's edge from r²SCAN to HSE06. The formation energies above include that change, which is 0.39 eV for Sc on N (2−), 0.39 eV for Sc on N (4−), 0.20 eV for Sc on N (3−, spin 1/2), 0.39 eV for Al on N (4−) and 0.20 eV for Al on N (3−, spin 1/2).", "The remaining notes are on the crystal's structure and ground state.", "Another structure of this formula, one from the Materials Project in space group Pna2_1, lies 20 meV per atom below the crystal."]}, "run_times": {"this_property": ["Our DFT code, r²SCAN single point (8 atoms, 90 k-points): 6 s on 4 vCPUs (Intel Xeon).", "Our DFT code, HSE06 single point with band energies (8 atoms, 64 k-points, bands at 2 k-points): 16 s on 16 vCPUs (AMD EPYC).", "Our DFT code, r²SCAN single point with band energies (8 atoms, 250 k-points, bands at 4 k-points): 10 s on 4 vCPUs (Intel Xeon).", "Our DFT code, r²SCAN DFPT Γ-point phonons, permittivity and Born charges with their ground state (8 atoms, 90 k-points, further k-points of its own for the field's response): 10 s on 16 vCPUs (AMD EPYC).", "pydefect, finite-size charge corrections, 190 runs: 2 to 4 s each on 4 vCPUs, summing to 7.1 min.", "Our DFT code, r²SCAN DFPT permittivity and Born charges with their ground state (8 atoms, 90 k-points, further k-points of its own for the field's response): 16 s on 4 vCPUs (AMD EPYC).", "Our DFT code, RPA@r²SCAN dielectric matrix at one q-point with its ground state (8 atoms, 4 k-points, 872 empty bands, 150 eV screening cutoff): 13 s on 4 vCPUs (AMD EPYC).", "Our DFT code, DD-RSH-CAM single point (8 atoms, 64 k-points): 20 s on 16 vCPUs (Intel Xeon).", "Our DFT code, DD-RSH-CAM's screened stand-in single point with band energies (8 atoms, 64 k-points, bands at 2 k-points): 21 s on 16 vCPUs (Intel Xeon).", "Its runs, timed or not, include those on the perfect crystal, and any on an element, but not those behind its hull of competing phases."]}}